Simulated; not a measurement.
{"formula": "PbCu(SO4)(OH)2", "space_group": "P2_1/m", "property": "phonon spectrum", "method": {"name": "harmonic phonons by finite displacements in r²SCAN+rVV10", "program": "The DFT code for the forces and phonopy 4.13 for the interpolation, with our own scripts for the force constants and sums", "known_error": "In our tests of r²SCAN on magnetic insulators, mostly with a U, the highest optical frequency at Γ, without any longitudinal shift, was typically 1% from the measured one and at worst 35% (17 crystals), and the entropy, which lacks the spins' part, up to 22% too low (4)."}, "notes": ["The force constants are from frozen waves at 8 distinct wavevectors, on a superlattice that is at least 9 Å across.", "The LO–TO splitting is from Born charges and ε∞ found by perturbation theory with PBEsol+U, on the crystal as relaxed in PBEsol+U, with a U of 7 eV on Cu, so the longitudinal modes and the highest frequency are less sure than the rest.", "The optical frequencies at Γ are without the shift of the longitudinal modes.", "The sums over the modes are given whether or not the crystal survives to each temperature, and leave out anharmonicity, thermal expansion and the spins' part.", "An instability between the calculated wavevectors could be missed, as could a weak one to a uniform strain.", "The Debye temperature is that of a Debye spectrum with the same mean frequency, and can lie far from the usual one, which rests on the sound waves.", "The dispersion's lines are in the reciprocal axes of the conventional cell, and run from Γ up to the wave that doubles the primitive cell. A point with * is interpolated, which is least sure for the lowest branches, and can make a real mode imaginary. At ζ = 0 the longitudinal modes have their shift for that direction. On a superlattice under 10 Å across, a low mode with * can be off by half or more, as one was in our test of HfVGe.", "Wavevectors q are in the reciprocal axes of the conventional cell.", "The vibrations are calculated without spin–orbit coupling, which can shift them with such heavy atoms.", "The remaining notes are on the crystal's structure and ground state.", "r²SCAN binds monovalent Cu in oxides too weakly against divalent Cu and the metal, by about 0.1 eV for each Cu atom in our test against measurement. So it makes Cu₂O unstable against CuO and Cu, though the real one is stable.", "A non-collinear magnetic order, of which none was calculated, may be lower.", "Without a U, the gap in r²SCAN+rVV10 of a compound with moments on an open d shell can be several times too narrow.", "r²SCAN+rVV10 can choose the wrong magnetic order, or give one to a crystal that really has none."], "caution": "Some of these results are doubtful; see the notes after them.", "structure": {"cell": {"a": 4.628, "b": 5.59, "c": 9.799, "beta": 105.2}, "sites": [["Pb", "2e", 0.0129, 0.25, 0.3434], ["Cu", "2a", 0, 0, 0], ["H", "2e", 0.2464, 0.25, 0.8635], ["H", "2e", 0.6042, 0.25, 0.0555], ["S", "2e", 0.5418, 0.25, 0.6681], ["O", "2e", 0.2191, 0.25, 0.6667], ["O", "2e", 0.2548, 0.25, 0.9639], ["O", "2e", 0.5743, 0.25, 0.5229], ["O", "2e", 0.8268, 0.25, 0.095], ["O", "4f", 0.3179, 0.5325, 0.2534]], "relaxed_in": "r²SCAN+rVV10", "starting_structure": "a measured one from the Crystallography Open Database"}, "values": {"has_imaginary_modes": false, "highest_frequency_cm-1": 3577, "optical_frequencies_at_gamma_cm-1": [43, 49, 60, 61, 79, 80, 92, 101, 106, 118, 120, 120, 133, 134, 135, 169, 178, 186, 190, 222, 233, 280, 288, 327, 350, 370, 385, 428, 433, 443, 447, 462, 482, 494, 501, 520, 542, 586, 587, 593, 598, 615, 623, 875, 884, 900, 917, 966, 967, 1019, 1031, 1035, 1044, 1045, 1064, 1119, 1122, 1139, 1164, 3007, 3014, 3554, 3567], "highest_longitudinal_frequency_at_gamma_cm-1": 3577, "frequencies_at_zone_boundary_cm-1": {"q = (1/2, 0, 0)": [25, 39, 50, 50, 71, 75, 80, 82, 99, 105, 113, 113, 118, 130, 138, 148, 156, 163, 177, 193, 194, 195, 219, 223, 251, 279, 317, 358, 395, 420, 438, 440, 445, 446, 454, 490, 496, 501, 510, 545, 585, 592, 593, 600, 615, 621, 867, 884, 905, 916, 965, 967, 1007, 1025, 1042, 1078, 1086, 1100, 1125, 1125, 1145, 1150, 3010, 3094, 3552, 3562], "q = (0, 0, 1/2)": [29, 32, 33, 34, 56, 61, 64, 65, 78, 92, 102, 112, 120, 122, 125, 133, 153, 156, 171, 180, 185, 186, 220, 233, 284, 288, 327, 351, 374, 396, 429, 435, 443, 447, 461, 482, 500, 501, 523, 546, 587, 588, 593, 598, 624, 626, 874, 888, 900, 917, 966, 967, 1019, 1030, 1036, 1045, 1047, 1064, 1119, 1135, 1145, 1192, 3007, 3022, 3567, 3568], "q = (1/2, 0, 1/2)": [31, 32, 49, 62, 67, 70, 79, 82, 101, 104, 108, 114, 121, 129, 135, 150, 156, 161, 177, 193, 194, 201, 206, 225, 250, 278, 317, 364, 404, 416, 438, 439, 443, 446, 453, 490, 496, 501, 507, 545, 586, 592, 594, 600, 617, 620, 867, 884, 905, 916, 965, 967, 1007, 1025, 1042, 1078, 1089, 1100, 1122, 1128, 1134, 1156, 3009, 3092, 3552, 3564], "q = (0, 1/2, 1/2)": [36, 36, 48, 48, 78, 78, 90, 90, 110, 110, 115, 115, 132, 132, 145, 145, 161, 161, 188, 188, 201, 201, 224, 224, 260, 260, 363, 363, 397, 397, 429, 429, 445, 445, 450, 450, 500, 500, 531, 531, 586, 586, 600, 600, 619, 619, 876, 876, 924, 924, 966, 966, 1034, 1034, 1046, 1046, 1070, 1070, 1132, 1132, 1153, 1153, 3011, 3011, 3557, 3557], "q = (0, 1/2, 0)": [36, 36, 55, 55, 62, 62, 95, 95, 106, 106, 116, 116, 129, 129, 145, 145, 162, 162, 187, 187, 202, 202, 225, 225, 261, 261, 362, 362, 398, 398, 425, 425, 448, 448, 451, 451, 498, 498, 531, 531, 586, 586, 601, 601, 618, 618, 876, 876, 925, 925, 966, 966, 1034, 1034, 1045, 1045, 1082, 1082, 1122, 1122, 1154, 1154, 3009, 3009, 3557, 3557], "q = (1/2, 1/2, 1/2)": [44, 44, 46, 46, 71, 71, 102, 102, 112, 112, 122, 122, 130, 130, 140, 140, 162, 162, 164, 164, 197, 197, 199, 199, 234, 234, 376, 376, 393, 393, 435, 435, 458, 458, 478, 478, 501, 501, 518, 518, 587, 587, 598, 598, 614, 614, 874, 874, 925, 925, 964, 964, 1035, 1035, 1052, 1052, 1063, 1063, 1124, 1124, 1145, 1145, 3036, 3036, 3556, 3556], "q = (1/2, 1/2, 0)": [44, 44, 49, 49, 69, 69, 102, 102, 114, 114, 121, 121, 132, 132, 139, 139, 161, 161, 164, 164, 198, 198, 199, 199, 239, 239, 370, 370, 393, 393, 439, 439, 458, 458, 477, 477, 502, 502, 518, 518, 587, 587, 599, 599, 614, 614, 874, 874, 926, 926, 964, 964, 1033, 1033, 1056, 1056, 1062, 1062, 1126, 1126, 1144, 1144, 3037, 3037, 3556, 3556]}, "dispersion_cm-1": {"(ζ, 0, 0)": {"ζ = 0": [0, 0, 0, 43, 49, 60, 65, 79, 80, 92, 101, 114, 120, 120, 133, 134, 135, 160, 169, 178, 186, 194, 222, 233, 285, 290, 327, 350, 370, 388, 428, 433, 443, 447, 462, 482, 495, 501, 520, 551, 586, 593, 598, 601, 617, 623, 875, 891, 900, 917, 967, 967, 1019, 1031, 1035, 1044, 1064, 1109, 1119, 1123, 1139, 1164, 3007, 3094, 3556, 3567], "ζ = 1/4*": [21, 37, 40, 44, 65, 67, 78, 79, 95, 99, 102, 109, 118, 123, 131, 142, 145, 165, 181, 182, 188, 195, 222, 228, 259, 284, 322, 359, 387, 400, 433, 441, 443, 445, 458, 486, 487, 501, 526, 545, 584, 593, 597, 599, 615, 624, 871, 887, 903, 917, 965, 968, 1012, 1028, 1039, 1067, 1071, 1110, 1119, 1123, 1141, 1156, 3009, 3093, 3554, 3565], "ζ = 1/2": [25, 39, 50, 50, 71, 75, 80, 82, 99, 105, 113, 113, 118, 130, 138, 148, 156, 163, 177, 193, 194, 195, 219, 223, 251, 279, 317, 358, 395, 420, 438, 440, 445, 446, 454, 490, 496, 501, 510, 545, 585, 592, 593, 600, 615, 621, 867, 884, 905, 916, 965, 967, 1007, 1025, 1042, 1078, 1086, 1100, 1125, 1125, 1145, 1150, 3010, 3094, 3552, 3562]}, "(0, ζ, 0)": {"ζ = 0": [0, 0, 0, 43, 49, 61, 62, 80, 90, 92, 106, 116, 118, 120, 133, 134, 135, 143, 178, 186, 190, 197, 222, 233, 280, 288, 327, 350, 370, 385, 428, 433, 445, 461, 462, 482, 494, 509, 520, 542, 586, 587, 598, 599, 615, 623, 875, 884, 900, 917, 966, 967, 1022, 1031, 1044, 1045, 1064, 1118, 1119, 1122, 1139, 1164, 3007, 3014, 3554, 3567], "ζ = 1/4*": [21, 30, 41, 51, 52, 66, 74, 99, 100, 106, 112, 120, 126, 130, 131, 136, 151, 152, 164, 180, 191, 210, 222, 243, 258, 280, 347, 365, 374, 385, 428, 431, 447, 455, 457, 475, 491, 506, 523, 539, 586, 587, 599, 599, 616, 623, 874, 880, 910, 924, 965, 966, 1024, 1040, 1045, 1046, 1063, 1103, 1121, 1122, 1146, 1161, 3008, 3012, 3554, 3563], "ζ = 1/2": [36, 36, 55, 55, 62, 62, 95, 95, 106, 106, 116, 116, 129, 129, 145, 145, 162, 162, 187, 187, 202, 202, 225, 225, 261, 261, 362, 362, 398, 398, 425, 425, 448, 448, 451, 451, 498, 498, 531, 531, 586, 586, 601, 601, 618, 618, 876, 876, 925, 925, 966, 966, 1034, 1034, 1045, 1045, 1082, 1082, 1122, 1122, 1154, 1154, 3009, 3009, 3557, 3557]}, "(0, 0, ζ)": {"ζ = 0": [0, 0, 0, 43, 49, 60, 63, 79, 80, 92, 101, 114, 120, 120, 132, 134, 135, 166, 169, 178, 186, 190, 222, 233, 285, 288, 327, 350, 370, 400, 428, 434, 443, 447, 462, 482, 501, 501, 520, 548, 586, 588, 593, 598, 623, 626, 875, 887, 900, 917, 966, 967, 1019, 1031, 1035, 1044, 1047, 1064, 1119, 1139, 1139, 1193, 3007, 3026, 3567, 3572], "ζ = 1/4*": [17, 17, 34, 40, 47, 59, 61, 77, 78, 92, 102, 112, 120, 122, 127, 133, 143, 163, 170, 179, 186, 188, 221, 233, 284, 288, 327, 350, 372, 398, 428, 434, 443, 447, 461, 482, 500, 501, 522, 547, 586, 588, 593, 598, 624, 626, 875, 888, 900, 917, 966, 967, 1019, 1031, 1035, 1045, 1047, 1064, 1119, 1136, 1143, 1192, 3007, 3024, 3567, 3570], "ζ = 1/2": [29, 32, 33, 34, 56, 61, 64, 65, 78, 92, 102, 112, 120, 122, 125, 133, 153, 156, 171, 180, 185, 186, 220, 233, 284, 288, 327, 351, 374, 396, 429, 435, 443, 447, 461, 482, 500, 501, 523, 546, 587, 588, 593, 598, 624, 626, 874, 888, 900, 917, 966, 967, 1019, 1030, 1036, 1045, 1047, 1064, 1119, 1135, 1145, 1192, 3007, 3022, 3567, 3568]}}, "density_of_states": {"bin_width_cm-1": 200, "percent_of_modes": [33, 12, 21, 4, 9, 15, 0, 0, 0, 0, 0, 0, 0, 0, 0, 3, 0, 3]}, "mean_frequency_cm-1": 650, "mean_frequency_by_element_cm-1": {"Pb": 69, "Cu": 212, "H": 1673, "S": 663, "O": 476}, "debye_temperature_of_the_mean_frequency_K": 1246, "widest_gap_cm-1": 1814, "branch_groups": [{"branches": 26, "range_cm-1": [0, 291], "kinetic_energy_percent": {"O": 50, "Pb": 23, "Cu": 19}}, {"branches": 14, "range_cm-1": [317, 553], "kinetic_energy_percent": {"O": 88}}, {"branches": 4, "range_cm-1": [582, 603], "kinetic_energy_percent": {"O": 76, "S": 23}}, {"branches": 2, "range_cm-1": [614, 629], "kinetic_energy_percent": {"O": 80, "S": 19}}, {"branches": 2, "range_cm-1": [867, 892], "kinetic_energy_percent": {"H": 91}}, {"branches": 2, "range_cm-1": [900, 926], "kinetic_energy_percent": {"H": 91}}, {"branches": 2, "range_cm-1": [964, 968], "kinetic_energy_percent": {"O": 98}}, {"branches": 10, "range_cm-1": [1007, 1193], "kinetic_energy_percent": {"H": 38, "O": 35, "S": 26}}, {"branches": 2, "range_cm-1": [3007, 3095], "kinetic_energy_percent": {"H": 94}}, {"branches": 2, "range_cm-1": [3552, 3577], "kinetic_energy_percent": {"H": 94}}], "zero_point_energy_meV_per_atom": 120.8, "vibrational_free_energy_meV_per_atom": {"50 K": 120, "100 K": 118, "200 K": 108, "298 K": 91, "600 K": 11, "1000 K": -143}, "vibrational_entropy_J_per_K_mol_atoms": {"50 K": 2.5, "100 K": 6.5, "200 K": 13.3, "298 K": 18.8, "600 K": 31.4, "1000 K": 42.3}, "isochoric_heat_capacity_J_per_K_mol_atoms": {"50 K": 4.0, "100 K": 7.6, "200 K": 12.2, "298 K": 15.3, "600 K": 20.2, "1000 K": 22.4}, "isochoric_specific_heat_at_298_K_J_per_g_K": 0.421, "mean_on_site_force_constant_N_per_m": {"Pb": 94, "Cu": 255, "H": 241, "S": 1160, "O": 352}, "rms_displacement_along_one_axis_at_298_K_Å": {"Pb": 0.128, "Cu": 0.099, "H": 0.154, "S": 0.099, "O": 0.124}, "rms_displacement_along_one_axis_at_0_K_Å": {"Pb": 0.04, "Cu": 0.044, "H": 0.126, "S": 0.044, "O": 0.064}, "rms_displacement_by_axis_at_298_K_Å": {"Pb": {"a": 0.132, "b": 0.14, "c": 0.104}, "Cu": {"a": 0.097, "b": 0.084, "c": 0.111}, "H": {"a": 0.148, "b": 0.161, "c": 0.149}, "S": {"a": 0.096, "b": 0.102, "c": 0.1}, "O": {"a": 0.125, "b": 0.127, "c": 0.119}}}, "ground_state": {"method": "r²SCAN+rVV10", "program": "dft", "energy_above_hull_meV_per_atom": 10, "magnetic_order": "ferromagnetic", "kind_of_order_is_decided_in_this_method": false}, "notes_on_the_results": {"notes": ["The zone's boundary is listed only where a wave doubles the cell. The softest mode there has 85% of its kinetic energy on Pb, and moves the atoms mostly along b. Pb moves furthest.", "The displacements are rough, since they rest on long waves that slide layers, chains or molecules past one another.", "The forces are those of its calculated ferromagnetic order at 0 K.", "The remaining notes are on the crystal's structure and ground state.", "The magnetic order is undecided, since the lowest states are too close to rank with confidence.", "The gap depends on the order: in r²SCAN+rVV10 and on the same k-points, another state, with opposed spins and no net moment, has a gap that is 0.50 eV wider."]}, "run_times": {"this_property": ["r²SCAN+rVV10 single point, 182 runs (spin-polarised): from 18 s (22 atoms, 128 k-points) to 76 s (44 atoms, 64 k-points) on 16 vCPUs (AMD EPYC), summing to 2.6 h.", "PBEsol+U single point, 4 runs (22 atoms, spin-polarised): from 10 s (24 k-points, light settings) to 18 s (40 k-points) on 4 vCPUs (AMD EPYC), summing to 52 s.", "PBEsol+U search for the lowest filling of the orbitals, 2 runs (22 atoms, 18 k-points, spin-polarised, light settings): 14 to 35 s each on 4 vCPUs (AMD EPYC).", "PBEsol+U relaxation, 2 runs (22 atoms, spin-polarised): 16 s (168 k-points, 2 steps) and 19 s (40 k-points, 9 steps) on 16 vCPUs (AMD EPYC).", "PBEsol+U single point with band energies, 3 runs (22 atoms, 168 k-points, spin-polarised): from 16 s (bands at 27 k-points) to 26 s (bands at 92 k-points) on 16 vCPUs (AMD EPYC), summing to 60 s.", "PBEsol+U DFPT permittivity and Born charges with their ground state (22 atoms, 75 k-points, further k-points of its own for the field's response, spin-polarised): 57 s on 16 vCPUs (AMD EPYC).", "phonopy, phonon spectrum and thermal properties from given force constants (22 atoms): 15 s on 4 vCPUs (Intel Xeon).", "phonopy, phonon density of states from given force constants (22 atoms): 5 s on 4 vCPUs (Intel Xeon).", "phonopy, phonon dispersion from given force constants (22 atoms): 2 s on 4 vCPUs (Intel Xeon).", "Together these used 42 vCPU-hours."]}}